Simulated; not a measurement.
{"series": "The ions of NiH₂₋ₙBrₙ, in the gas", "what_changes": "the number of H ligands that Br replaces, n", "about": "These values are gathered from the members' own records, and the series may have further members that aren't given here. A pair of members is compared in the methods that have both. The methods disagree on it if two put it in opposite orders, each by more than any stated margin, and it's otherwise too close to tell if one is within that margin. Signs are counted likewise. A percentage is null where the mean size is within the margin. Agreement between methods doesn't show that they're right.", "quantities": [{"quantity": "the vertical ionisation energy, in eV", "methods_and_checks": ["Single points in PySCF, in a triple-zeta basis with diffuse functions (quadruple zeta for CCSD(T)), on ωB97X-D3(BJ) structures, with a shared spin–orbit shift and, unless the value is vertical, zero-point energy. A member may never have been made. The check that follows covers only the members that are marked as within it. On 24 measured vertical ionisation energies of transition metals' compounds (d⁰ and d¹⁰ halides and oxides, metallocenes and two carbonyls), ωB97M-V is off by a mean of 0.22 eV (2.3%), which passes the limit of 5% that was set beforehand, as do its trends."], "members": [{"member": "NiH2", "note": "The methods disagree on the spin of NiH2: the singlet is lower in B2GP-PLYP-D3(BJ), by up to 0.54 eV. The relaxed NiH2 is taken as the triplet in every method. In ωB97M-V, NiH2⁺ at the neutral's structure is a mixture of spins (⟨S²⟩ is 1.18, against 0.75 for a pure doublet), and no energy is corrected for that.", "ωB97M-V": 9.94, "PBE0-D3(BJ)": 9.8, "r²SCAN-D4": 9.8, "B2GP-PLYP-D3(BJ)": 9.84, "CCSD(T)": 9.74}, {"member": "NiHBr", "ωB97M-V": 10.3, "PBE0-D3(BJ)": 10.28, "r²SCAN-D4": 10.2, "B2GP-PLYP-D3(BJ)": 10.4, "CCSD(T)": 10.37}, {"member": "NiBr2", "ωB97M-V": 10.72, "PBE0-D3(BJ)": 10.36, "r²SCAN-D4": 10.13, "B2GP-PLYP-D3(BJ)": 10.65, "CCSD(T)": 10.73}], "agreement": {"margin": 0.05, "all methods": {"on_each_member's_sign": {"agree": 3, "disagree": 0}, "on_each_pair's_order": {"agree": 2, "disagree": 1}}, "PBE0-D3(BJ) against ωB97M-V": {"on_each_member's_sign": {"agree": 3, "disagree": 0}, "on_each_pair's_order": {"agree": 3, "disagree": 0}, "mean_difference": -0.173, "mean_absolute_difference_as_percent_of_the_mean_size": 1.7, "mean_absolute_difference_in_changes_between_members_as_percent_of_their_mean_size": 43.6}, "r²SCAN-D4 against ωB97M-V": {"on_each_member's_sign": {"agree": 3, "disagree": 0}, "on_each_pair's_order": {"agree": 2, "disagree": 1}, "mean_difference": -0.277, "mean_absolute_difference_as_percent_of_the_mean_size": 2.7, "mean_absolute_difference_in_changes_between_members_as_percent_of_their_mean_size": 62.8}, "B2GP-PLYP-D3(BJ) against ωB97M-V": {"on_each_member's_sign": {"agree": 3, "disagree": 0}, "on_each_pair's_order": {"agree": 3, "disagree": 0}, "mean_difference": -0.0233, "mean_absolute_difference_as_percent_of_the_mean_size": 0.9, "mean_absolute_difference_in_changes_between_members_as_percent_of_their_mean_size": 25.6}, "CCSD(T) against ωB97M-V": {"on_each_member's_sign": {"agree": 3, "disagree": 0}, "on_each_pair's_order": {"agree": 3, "disagree": 0}, "mean_difference": -0.04, "mean_absolute_difference_as_percent_of_the_mean_size": 0.9, "mean_absolute_difference_in_changes_between_members_as_percent_of_their_mean_size": 34.6}}}, {"quantity": "the adiabatic ionisation energy, in eV", "methods_and_checks": ["Single points in PySCF, in a triple-zeta basis with diffuse functions (quadruple zeta for CCSD(T)), on ωB97X-D3(BJ) structures, with a shared spin–orbit shift and, unless the value is vertical, zero-point energy. A member may never have been made. Each ion has the lowest form that any start reached. Other isomers weren't searched for, and may lie lower. The check that follows covers only the members that are marked as within it. On 23 measured adiabatic ionisation energies of transition metals' compounds (small oxides, carbonyls, Cp compounds and three monofluorides), ωB97M-V is off by a mean of 0.22 eV (2.9%), which passes the limit of 5% that was set beforehand, as do its trends."], "members": [{"member": "NiH2", "note": "NiH2⁺ has 1 new H–H contact at a bonding distance (0.78 Å). So this value isn't comparable with an intact ion's. The methods disagree on the spin of NiH2: the singlet is lower in B2GP-PLYP-D3(BJ), by up to 0.54 eV. The relaxed NiH2 is taken as the triplet in every method.", "ωB97M-V": 7.26, "PBE0-D3(BJ)": 7.37, "r²SCAN-D4": 7.93, "B2GP-PLYP-D3(BJ)": 6.69, "CCSD(T)": 7.19}, {"member": "NiHBr", "note": "NiHBr⁺ has 1 stretched or broken Ni–H bond (2.97 Å) and 1 new Br–H contact at a bonding distance (1.43 Å). So this value isn't comparable with an intact ion's.", "ωB97M-V": 8.16, "PBE0-D3(BJ)": 8.28, "r²SCAN-D4": 8.83, "B2GP-PLYP-D3(BJ)": 7.78, "CCSD(T)": 8.19}, {"member": "NiBr2", "note": "NiBr2⁺ has 1 new Br–Br contact at a bonding distance (2.74 Å). So this value isn't comparable with an intact ion's. The methods disagree on the spin of NiBr2⁺: the quartet is lower in r²SCAN-D4, by up to 0.31 eV. The relaxed NiBr2⁺ is taken as the doublet in every method. In r²SCAN-D4 the adiabatic ionisation energy is above the vertical one, by up to 0.42 eV in electronic energy, which a method's own lowest structures and states couldn't give. These are single points on ωB97X-D3(BJ)'s, so at least one of the two values is poor there. Its own record has more doubts.", "ωB97M-V": 10.57, "PBE0-D3(BJ)": 10.46, "r²SCAN-D4": 10.58, "B2GP-PLYP-D3(BJ)": 10.65, "CCSD(T)": 10.74}], "agreement": {"margin": 0.05, "all methods": {"on_each_member's_sign": {"agree": 3, "disagree": 0}, "on_each_pair's_order": {"agree": 3, "disagree": 0}}, "PBE0-D3(BJ) against ωB97M-V": {"on_each_member's_sign": {"agree": 3, "disagree": 0}, "on_each_pair's_order": {"agree": 3, "disagree": 0}, "mean_difference": 0.04, "mean_absolute_difference_as_percent_of_the_mean_size": 1.3, "mean_absolute_difference_in_changes_between_members_as_percent_of_their_mean_size": 6.9}, "r²SCAN-D4 against ωB97M-V": {"on_each_member's_sign": {"agree": 3, "disagree": 0}, "on_each_pair's_order": {"agree": 3, "disagree": 0}, "mean_difference": 0.45, "mean_absolute_difference_as_percent_of_the_mean_size": 5.2, "mean_absolute_difference_in_changes_between_members_as_percent_of_their_mean_size": 19.9}, "B2GP-PLYP-D3(BJ) against ωB97M-V": {"on_each_member's_sign": {"agree": 3, "disagree": 0}, "on_each_pair's_order": {"agree": 3, "disagree": 0}, "mean_difference": -0.29, "mean_absolute_difference_as_percent_of_the_mean_size": 4.0, "mean_absolute_difference_in_changes_between_members_as_percent_of_their_mean_size": 19.6}, "CCSD(T) against ωB97M-V": {"on_each_member's_sign": {"agree": 3, "disagree": 0}, "on_each_pair's_order": {"agree": 3, "disagree": 0}, "mean_difference": 0.0433, "mean_absolute_difference_as_percent_of_the_mean_size": 1.0, "mean_absolute_difference_in_changes_between_members_as_percent_of_their_mean_size": 7.3}}}, {"quantity": "the adiabatic electron affinity, in eV", "methods_and_checks": ["Single points in PySCF, in a triple-zeta basis with diffuse functions (quadruple zeta for CCSD(T)), on ωB97X-D3(BJ) structures, with a shared spin–orbit shift and, unless the value is vertical, zero-point energy. A member may never have been made. Each ion has the lowest form that any start reached. Other isomers weren't searched for, and may lie lower. The check that follows covers only the members that are marked as within it. On 36 measured adiabatic electron affinities of transition metals' compounds (mostly oxides and carbonyls, with only two halides), ωB97M-V is off by a mean of 0.20 eV (9.8%), which passes the limit of 12% that was set beforehand, as do its trends."], "members": [{"member": "NiH2", "note": "The methods disagree on the spin of NiH2: the singlet is lower in B2GP-PLYP-D3(BJ), by up to 0.54 eV. The relaxed NiH2 is taken as the triplet in every method. In B2GP-PLYP-D3(BJ) the adiabatic affinity is above the vertical detachment energy, by up to 0.15 eV in electronic energy, which a method's own lowest structures and states couldn't give. These are single points on ωB97X-D3(BJ)'s, so at least one of the two values is poor there.", "ωB97M-V": 1.81, "PBE0-D3(BJ)": 1.7, "r²SCAN-D4": 1.66, "B2GP-PLYP-D3(BJ)": 2.33, "CCSD(T)": 1.87}, {"member": "NiHBr", "ωB97M-V": 2.61, "PBE0-D3(BJ)": 2.46, "r²SCAN-D4": 2.39, "B2GP-PLYP-D3(BJ)": 3.05, "CCSD(T)": 2.67}, {"member": "NiBr2", "ωB97M-V": 3.14, "PBE0-D3(BJ)": 2.94, "r²SCAN-D4": 2.69, "B2GP-PLYP-D3(BJ)": 3.59, "CCSD(T)": 3.17}], "agreement": {"margin": 0.05, "all methods": {"on_each_member's_sign": {"agree": 3, "disagree": 0}, "on_each_pair's_order": {"agree": 3, "disagree": 0}}, "PBE0-D3(BJ) against ωB97M-V": {"on_each_member's_sign": {"agree": 3, "disagree": 0}, "on_each_pair's_order": {"agree": 3, "disagree": 0}, "mean_difference": -0.153, "mean_absolute_difference_as_percent_of_the_mean_size": 6.1, "mean_absolute_difference_in_changes_between_members_as_percent_of_their_mean_size": 6.8}, "r²SCAN-D4 against ωB97M-V": {"on_each_member's_sign": {"agree": 3, "disagree": 0}, "on_each_pair's_order": {"agree": 3, "disagree": 0}, "mean_difference": -0.273, "mean_absolute_difference_as_percent_of_the_mean_size": 10.8, "mean_absolute_difference_in_changes_between_members_as_percent_of_their_mean_size": 22.6}, "B2GP-PLYP-D3(BJ) against ωB97M-V": {"on_each_member's_sign": {"agree": 3, "disagree": 0}, "on_each_pair's_order": {"agree": 3, "disagree": 0}, "mean_difference": 0.47, "mean_absolute_difference_as_percent_of_the_mean_size": 18.7, "mean_absolute_difference_in_changes_between_members_as_percent_of_their_mean_size": 6.0}, "CCSD(T) against ωB97M-V": {"on_each_member's_sign": {"agree": 3, "disagree": 0}, "on_each_pair's_order": {"agree": 3, "disagree": 0}, "mean_difference": 0.05, "mean_absolute_difference_as_percent_of_the_mean_size": 2.0, "mean_absolute_difference_in_changes_between_members_as_percent_of_their_mean_size": 2.3}}}, {"quantity": "the peak of the total cross section for ionisation by electrons, in Å²", "methods_and_checks": ["The binary-encounter-Bethe (BEB) model, on PySCF's Hartree–Fock orbitals with its threshold moved to DFT's ionisation energy, or on G₀W₀'s levels from ωB97X-D3(BJ). Both have core potentials beyond Ne. On 1 measured peak cross section of a transition metal's compound, BEB on Hartree–Fock's levels is off by 0.30 Å² (2.0%), but that is too few to judge."], "members": [{"member": "NiH2", "note": "The methods disagree on the spin of NiH2: the singlet is lower in B2GP-PLYP-D3(BJ), by up to 0.54 eV. The relaxed NiH2 is taken as the triplet in every method.", "BEB on Hartree–Fock's levels": 4.13, "BEB on G₀W₀'s levels": 4.45}, {"member": "NiHBr", "BEB on Hartree–Fock's levels": 7.75, "BEB on G₀W₀'s levels": 7.96}, {"member": "NiBr2", "BEB on Hartree–Fock's levels": 10.5, "BEB on G₀W₀'s levels": 11.2}], "agreement": {"BEB on G₀W₀'s levels against BEB on Hartree–Fock's levels": {"on_each_member's_sign": {"agree": 3, "disagree": 0}, "on_each_pair's_order": {"agree": 3, "disagree": 0}, "mean_difference": 0.41, "mean_absolute_difference_as_percent_of_the_mean_size": 5.5, "mean_absolute_difference_in_changes_between_members_as_percent_of_their_mean_size": 7.7}}}, {"quantity": "the mean static electronic polarisability, in Å³", "methods_and_checks": ["ωB97M-V without its VV10 term, in PySCF, with all electrons in x2c-TZVPPall and diffuse functions. The polarisability is the electronic part alone, from the dipole in small static fields. The check that follows covers only the members that are marked as within it. On 16 measured polarisabilities (of hydrides, halides, three metallocenes and OsO4), ωB97M-V is off by a mean of 0.31 Å³ (3.6%), which passes the limit of 6% that was set beforehand, as do its trends."], "members": [{"member": "NiH2", "note": "The methods disagree on the spin of NiH2: the singlet is lower in B2GP-PLYP-D3(BJ), by up to 0.54 eV. The relaxed NiH2 is taken as the triplet in every method.", "ωB97M-V": 4.92}, {"member": "NiHBr", "ωB97M-V": 7.85}, {"member": "NiBr2", "ωB97M-V": 10.9}]}]}